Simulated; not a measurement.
{"step": "TiHI3* + H* → TiI3* + H2*", "face": "Al₃Ti(110)", "about": "Part of a network of reactions for the thermal atomic layer deposition of Al3Ti on itself. The slab was cut from the crystal at rev-vdW-DF2's lattice (a = 3.833, c = 8.610 Å), and is 8.1 Å thick, with its lowest 57% of atoms held and Al outermost. In rev-vdW-DF2 it had the lowest surface energy of 23 endings of 9 low-index faces that aren't polar, each in its smallest cell, at chemical potentials midway between those of the film's equilibria with its two neighbouring solids. In rev-vdW-DF2's tests of this slab with Cl, CO and an adatom, a finer k-mesh than the energies' moved an energy of adsorption by up to 0.03 eV (1.9%), a wider cell (where the site was the same) by 0.007 eV (0.5%), and more held layers by 0.07 eV (4.5%), where the percentages are of those energies' mean size.", "method": "Plane-wave PAW DFT in our DFT code. rev-vdW-DF2 made the structures and vibrations, from starts that learned potentials proposed, and r²SCAN+rVV10, optB88-vdW and RPBE are single points on those structures. optB88-vdW is close kin to rev-vdW-DF2, so their agreement shows little, and RPBE has no dispersion, so it binds large fragments too weakly. A star marks what is adsorbed. Each fragment is alone in its cell on a clean face, where a film that grows is crowded and rough. Energies are electronic, with no zero-point energy unless they say so. The slab is Al66Ti18, with its lowest 48 atoms held, in a cell of 1.40 nm² by 25 Å, with a dipole correction. Its k-mesh is 2×2 shifted for structures and 3×3 shifted for energies, which are extrapolated from a Gaussian smearing of 0.2 eV. Each energy had a search for lower electronic states. rev-vdW-DF2's also tested for a magnet, and the other methods have spin only where it found one. Wavenumbers are with the slab held still, so by the reduced mass the stretch of a bond to one of its atoms is too low, by up to about half where that atom is much the lighter. Reactants and products are each at their lowest found, and apart, from runs that aren't among those timed here. For a metal complex that any cycle doses, a whole silane, H2, O2, O3 and N2O, that is only among the forms in which it lands from the gas. Atoms count as bonded within 1.22 times the sum of their covalent radii plus 0.1 Å, and hollows of different stacking aren't told apart.", "search": "The learned potential PET-MAD began 18 scans and 40 guesses with the bonds half made, and refined the lowest, which it also tried at 24 other places. Another learned potential climbed from 32 copies of the lowest tops. DFT tried 3 of the lowest paths, and a lower one may exist. Moves between sites and conformers are taken to be faster than the step. One calculator jumped between all these structures, which is the likely cause of any warning on its trajectory's energy.", "known_errors": ["Against 15 barriers of small molecules on Ru, Rh, Ir and NiAl, derived from measurements (three are those of functionals that match molecular beams, one of them RPBE), the mean absolute error was 0.41 eV (46% of the mean size) in rev-vdW-DF2, 0.50 (55%) in r²SCAN+rVV10, 0.35 (39%) in optB88-vdW and 0.16 (18%) in RPBE. On average rev-vdW-DF2 put the 7 from the gas 0.56 eV (77%) too low, the 5 splittings on the surface 0.29 eV (31%) too low and the 3 recombinations 0.28 eV (22%) too high. In rev-vdW-DF2, 29 differences between them of over 0.2 eV (0.87 on average) were 58% off, and 86% had the right sign. So rev-vdW-DF2 missed our pass mark (0.2 eV and 25%, with differences under 50% off and 85% right in sign). RPBE met it. Trends between faces are barely tested. No measured case had a halogen, a precursor or a large ligand, or was on Mo or a silicide.", "In all 26 whole reactions that were checked against tabulated enthalpies (of metal halides, carbonyls and RuO₄), all four methods put the way from the gaseous precursor to the film too far uphill, by a mean 1.6 to 1.9 eV a molecule (47% to 57% of the mean size). Their spread doesn't show this error, and how it's shared among the steps is unknown.", "A random 162 steps were searched again on PET-MAD alone, about three times as hard and from another seed. In rev-vdW-DF2 its top was over 0.1 eV lower (about 14% of a typical barrier) in 24, and that much higher in 11. Only 10 of the lower ones were converged saddles that lead to the products, and those were at most 0.5 eV lower.", "As a test of the program alone, VASP made r²SCAN+rVV10 single points on the same structures for 1099 steps of smaller fragments without spin. Its barriers differed from our DFT code's by a mean 0.004 eV (0.6% of their mean size), and by at most 0.03."], "outcome": "The top is a saddle that was converged on DFT's forces, with a negative curvature along its mode. DFT relaxations from its two sides gave the structures before and after it. Those could stop at 0.05 eV/Å, so either may be a shelf and no true minimum. It's the highest point of a path of several stages, not all of which DFT followed.", "top_above_the_reactants_eV": {"rev-vdW-DF2": 0.87, "r²SCAN+rVV10": 0.78, "optB88-vdW": 0.86, "RPBE": 0.67, "range": "0.20 eV, 25% of their mean size (0.09 eV without RPBE)"}, "reaction_energy_eV": {"rev-vdW-DF2": 0.52, "r²SCAN+rVV10": 0.51, "optB88-vdW": 0.51, "RPBE": 0.29, "range": "0.23 eV, 50% of their mean size (0.01 eV without RPBE)", "signs": "agree"}, "rates": {"about": "By transition-state theory, at kT/h over the highest in free energy of the top and the two sides, with no tunnelling, diffusion or count of equivalent paths. Where two fragments meet, a constant is per site, and is to be multiplied by both coverages. The adsorbate's atoms vibrate harmonically on a rigid slab, with imaginary modes and those under 50 cm⁻¹ raised to that, which understates the entropy of what is loosely bound.", "°C": [200, 300, 400], "forward": {"rev-vdW-DF2_zero_point_change_to_the_top_eV": -0.03, "rev-vdW-DF2_prefactor_over_the_top_at_300_°C_per_s": "7.4e+13", "log10_rate_constant_per_s": {"rev-vdW-DF2": [4.7, 6.4, 7.7], "r²SCAN+rVV10": [5.7, 7.3, 8.4], "optB88-vdW": [4.8, 6.6, 7.8], "RPBE": [6.9, 8.2, 9.2], "range": [2.2, 1.8, 1.5], "range_without_RPBE": [1.0, 0.9, 0.7]}}, "backward": {"rev-vdW-DF2_zero_point_change_to_the_top_eV": 0.04, "rev-vdW-DF2_prefactor_over_the_top_at_300_°C_per_s": "1.7e+10", "log10_rate_constant_per_s": {"rev-vdW-DF2": [6.1, 6.7, 7.2], "r²SCAN+rVV10": [7.0, 7.5, 7.8], "optB88-vdW": [6.2, 6.8, 7.3], "RPBE": [5.8, 6.5, 7.0], "range": [1.2, 1.0, 0.8], "range_without_RPBE": [0.9, 0.8, 0.6]}}}, "in_rev-vdW-DF2": {"apart": {"TiHI3*": "Ti to 4 Al and 1 Ti; H to 1 Al; I to 1 Al (×3)", "H*": "H to 2 Al and 1 Ti", "TiI3*": "Ti to 4 Al and 1 Ti; I to 1 Al (×2); I to 2 Al", "H2*": "no bond to the slab"}, "along_the_path": {"before": {"eV_against_the_top_on_the_structures_mesh": -0.16, "parting_Ti1–H2_Å": 1.9, "forming_H2–H6_Å": 0.87, "bonded": "Ti to 4 Al and 1 Ti; I to 2 Al; I to 1 Al (×2)"}, "top": {"eV_against_the_top_on_the_structures_mesh": 0.0, "parting_Ti1–H2_Å": 2.52, "forming_H2–H6_Å": 0.77, "bonded": "Ti to 4 Al and 1 Ti; I to 2 Al; I to 1 Al (×2)"}, "after": {"eV_against_the_top_on_the_structures_mesh": -0.33, "parting_Ti1–H2_Å": 5.29, "forming_H2–H6_Å": 0.75, "bonded": "Ti to 4 Al and 1 Ti; I to 1 Al (×2); I to 2 Al"}}, "at_the_top": {"bonds_to_the_slab_Å": {"Ti1–Ti(s)": [2.75], "Ti1–Al(s)": [2.87, 2.98, 2.98, 3.01], "I3–Al(s)": [2.85, 3.21], "I4–Al(s)": [2.72], "I5–Al(s)": [2.73]}, "own_bonds_Å": {"Ti1–I3": 2.83, "Ti1–I4": 2.93, "Ti1–I5": 2.88, "H2–H6": 0.77}, "bader_charge_e": -0.91, "bader_charges_e": {"Ti1": 1.04, "H2": -0.04, "I3": -0.61, "I4": -0.65, "I5": -0.64, "H6": -0.01}, "work_function_eV": {"clean": 4.3, "with_it": 4.45}, "d_band_centre_of_the_bonded_atoms_when_clean_eV": 1.23, "moment_of_the_cell_μB": 0.9, "largest_move_of_a_slab_atom_Å": 0.12, "wavenumbers_cm-1": "268i 17 26 36 60 68 76 85 96 99 161 177 197 242 255 414 544 4005", "structure_Å": "Ti1 0.00 0.00 1.50; H2 -1.34 -1.66 2.85; I3 -2.21 1.44 2.55; I4 1.60 2.07 2.83; I5 1.94 -1.75 2.71; H6 -1.05 -1.36 3.49; Ti(s) 0.12 0.06 -1.24; Al(s) 1.50 2.21 0.12; Al(s) -1.27 -2.11 0.04; Al(s) -1.25 2.23 -0.01; Al(s) 1.48 -2.14 0.05; Al(s) -3.97 2.19 -0.02"}}, "doubts": ["Some of these results are doubtful; see the notes after them."], "notes_on_the_results": {"doubts": ["The top has a moment in r²SCAN+rVV10 that differs from rev-vdW-DF2's by over 2 μB, so that energy may include the slab's own magnetism."]}, "run_times": ["a search for a fragment's poses with the learned potential PET-MAD (89 atoms): 322 s on 16 vCPUs (AMD EPYC).", "a search for a step's saddles with the learned potential PET-MAD (90 atoms): 1,722 s on 16 vCPUs (Intel Xeon).", "rev-vdW-DF2 search for a saddle and its ends in our DFT code, with the learned potential PET-MAD choosing the steps, 2 runs (90 atoms): 1,099 to 2,105 s each on 16 vCPUs (AMD EPYC, Intel Xeon).", "rev-vdW-DF2 relaxation of a slab in our DFT code (84 atoms): 22 s on 16 vCPUs (AMD EPYC).", "rev-vdW-DF2 single point on a slab in our DFT code, with a search for lower electronic states, 3 runs (84 to 90 atoms): 16 to 228 s each on 16 vCPUs (AMD EPYC).", "r²SCAN+rVV10 single point on a slab in our DFT code, with a search for lower electronic states, 2 runs (84 to 90 atoms): 87 to 902 s each on 16 vCPUs (AMD EPYC).", "optB88-vdW single point on a slab in our DFT code, with a search for lower electronic states, 2 runs (84 to 90 atoms): 23 to 251 s each on 16 vCPUs (AMD EPYC, Intel Xeon).", "RPBE single point on a slab in our DFT code, with a search for lower electronic states, 2 runs (84 to 90 atoms): 21 to 114 s each on 16 vCPUs (AMD EPYC).", "searches for saddles and their ends with a learned potential, and not DFT (90 atoms): 27 s on one shared H100.", "rev-vdW-DF2 force constants of an adsorbate by finite differences in our DFT code (90 atoms): 2,002 s on 16 vCPUs (Intel Xeon)."]}